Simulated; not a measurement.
{"formula": "MnInCrS4", "space_group": "Imma", "property": "magnetic ordering temperature, exchange couplings and magnons", "method": {"name": "r²SCAN fit to collinear orders' energies, with a classical Monte Carlo", "program": "The DFT code and UppASD 6.0.2", "known_error": "On insulators in our tests, it came within a quarter of the measured ordering temperature for 8 of 17, and was mostly too high."}, "notes": ["These values belong to the calculated collinear order, which may well not be the real one, and another order would have others.", "The couplings are from the energies of collinear orders, with the relaxed crystal held. 24 runs were made, in cells of up to 28 atoms. The k-meshes have 18 to 45 points.", "The Curie–Weiss temperature is much rougher than an ordering temperature, and can have the wrong sign where couplings compete.", "For Cr, Mn, Fe and Ni, r²SCAN's couplings are about 1.2 to 2.2 times too strong (judging by Alaei et al., arXiv:2504.15764). Classical spins order too low, which partly hides that in the temperature.", "The remaining notes are on the crystal's structure and ground state.", "r²SCAN can choose the wrong magnetic order, or give one to a crystal that really has none."], "caution": "Some of these results are doubtful; see the notes after them.", "values": {"neel_temperature_K": null}, "structure": {"cell": {"a": 7.292, "b": 7.422, "c": 10.474}, "sites": [["Mn", "4e", 0, 0.25, 0.6264], ["In", "4a", 0, 0, 0], ["Cr", "4c", 0.25, 0.25, 0.25], ["S", "8h", 0, 0.0265, 0.2493], ["S", "8i", 0.2462, 0.25, 0.0189]], "relaxed_in": "r²SCAN", "starting_structure": "a calculated one from the Materials Project"}, "ground_state": {"method": "r²SCAN", "program": "dft", "energy_above_hull_meV_per_atom": 23, "magnetic_order": "antiferromagnetic"}, "notes_on_the_results": {"notes": ["The fit is too poor for any of the figures below to be given as a value. Such a misfit comes from couplings of more than two spins, from orbitals that are filled differently in different orders, or from longer couplings than could be fitted.", "They are fitted to E = −Σ J e·e over pairs of unit vectors, so a positive J favours parallel spins. There are 7 couplings, out to 6.7 Å, which take in those of longer bonds. Of the couplings, 2 are too small to tell from none, and taken as none. The fit misses the energies by 2.7 meV per spin, where those energies span 20 meV per spin. The spins are Mn 5.0 and Cr 3.0 μB, by the orders' net moments.", "The chief couplings in meV, each with the first atom's number of such neighbours and how their spins lie: Cr–Cr +10.0 (2 at 3.65 Å, parallel), −2.5 (4 at 6.42 Å, opposed); Mn–Cr +1.3 (4 at 4.33 Å, parallel); Mn–Mn −6.8 (2 at 4.47 Å, parallel), −3.1 (2 at 4.56 Å, opposed).", "All of one atom's couplings add up to: Mn −2.21, Cr +35.3 meV. In such a sum each counts as positive where it favours this order. In the model, parallel spins lie 8.2 meV per spin above this order, with the structure held.", "Cooled in UppASD, the model ends in a spiral or canted state, 4.5 meV per spin below this order. That gain is 35.1% of the cooled state's energy. In that state the Mn–Cr pairs at 4.33 Å that are parallel in this order have a mean cosine of +0.19, and the Mn–Mn pairs at 4.47 Å that are parallel in this order have a mean cosine of −0.93. The gain is under twice what the fit misses its own energies by, so it doesn't show which state is really lower.", "In a classical Monte Carlo (UppASD) the cooled state orders at 73 K, against 119 K in mean field. That state isn't the collinear order that was calculated. The Curie–Weiss temperature is −29 K.", "With the same couplings, quantum spins that all had one S would have mean-field and Curie–Weiss temperatures (S + 1)/S times as large as these classical ones. But the model's moments differ in size, and if the real spins do too, no such factor holds.", "The remaining notes are on the crystal's structure and ground state.", "Without a U, the gap in r²SCAN of a compound with moments on an open d shell can be several times too narrow."]}, "run_times": {"this_property": ["r²SCAN single point, 11 runs (spin-polarised): from 19 s (14 atoms, 45 k-points) to 65 s (28 atoms, 24 k-points) on 4 vCPUs (AMD EPYC), summing to 6.4 min.", "r²SCAN single point, 13 runs (28 atoms, spin-polarised): from 8 s (24 k-points) to 21 s (18 k-points) on 16 vCPUs (AMD EPYC), summing to 3.2 min.", "UppASD, classical Heisenberg Monte Carlo temperature scan with the model's ground state (8 spins and 36 couplings per cell, supercells of some thousands of spins): 32 s on 16 vCPUs (AMD EPYC).", "Together these used 86 vCPU-minutes."]}}